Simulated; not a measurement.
{"material": "amorphous Y₂O₃ on GaAs", "family": "amorphous insulators on silicon, germanium and other cubic channels", "design": {"channel": "GaAs", "host": "Y", "guest": null, "share": 0.2, "nitrogen": 0}, "what": "one periodic stack of amorphous Y₂O₃ and GaAs(001), with two interfaces", "formula": "Ga48Y50As40O87", "method": "A stack is periodic, with two abrupt interfaces on GaAs(001), and has no native oxide, interlayer, hydrogen or fixed charge. Both of the channel's faces end in Ga. The insulator has just enough extra anions to take the electrons of the faces' cut bonds. The insulator was melted and quenched between the faces by the learned potential PET-MAD, with every mass set to 25 u, under restraints that keep the channel whole, its back bonds free of anions, the anions apart and the film unpolarised. Then r²SCAN relaxed it for up to about eight steps at one k-point, with the channel's inner planes held, and lined up the two sides by the potentials at their atoms. The insulator's edges are medians over 6 cells of the glass alone, which PET-MAD quenched and r²SCAN relaxed. They are from PBE0 with 1/ε∞ of exact exchange, in one snapshot of PET-MAD's zero-point and 300 K vibrations. The channel's edges are HSE06's at r²SCAN's lattice, with the valence edge raised as spin–orbit coupling raises r²SCAN's. The code is our DFT code, but for the channel's lattice and spin–orbit shift and the glass's ε∞, which are VASP's.", "check_against_measurements": {"summary": "This method failed its check, against internal photoemission from one group on 12 channels and photoemission from seven groups on silicon. Between channels, a change in the insulator's conduction edge over the channel's valence edge was 0.68 eV off (root mean square), where 0.5 was allowed and predicting no change gives 0.70. A change of insulator was 0.69 eV off for electrons, against 0.64, and 0.87 for holes, against 0.92. Without silica, both were about twice as far off as predicting no change. Against internal photoemission, the conduction edges of insulators other than silica lay 0.5 eV too low on silicon, on average, and 0.5 eV too high on germanium. Barriers for holes were 0.7 eV too high on average, and Al₂O₃'s and HfO₂'s on silicon 0.9 to 2.3 eV too high. Nine of the alloy channels weren't compared, SiGe among them. The channel's gap, which the barrier for electrons subtracts, is unchecked, as are the density, the permittivity and the bonds.", "properties": {}}, "caveats": ["The potential feels no long-range field, and it sets where the ions near the interface end up, and so the interface's dipole. Melting eight pairs again in r²SCAN moved their mean barriers by up to 0.7 eV, and the standard errors leave that out.", "A stack has a gap if r²SCAN gives it over 0.3 eV at its one k-point. The others are averaged in, and the mean is unsound if they are the majority.", "By our own rule, a cell is partly crystallised if its cations' strongest Bragg peak is over half a perfect crystal's. Glassy ones have 0.15 to 0.4 of it, and some lie between.", "The hybrid's gaps of these glasses can miss those of real films by about 2 eV either way. Silica's is 9.9 eV against a measured 8.9 (Afanas'ev and Stesmans, 2000)."], "this_stack": {"electron_barrier_ev": 1.838, "hole_barrier_ev": 2.394, "r2scan_gap_at_one_k_point_ev": 1.804}, "mean_of_all_stacks": {"electron_barrier_ev": 1.771, "hole_barrier_ev": 2.461, "percent_with_a_gap": 100.0}, "partly_crystallised": false, "strongest_bragg_peak_of_the_cations": 0.221, "mean_atom_of_the_channel_faces": {"bonds_to_insulator_anions": 2.0, "bonds_to_insulator_cations": 0.0, "bonds_along_the_face": 0.0, "share_with_under_four_bonds": 0.0}, "largest_force_left_ev_angstrom": 0.106, "quench_ps": 13.8, "structure_from_learned_potential": {"lattice_angstrom": [[11.336, 0.0, 0.0], [0.0, 11.336, 0.0], [0.0, 0.0, 33.137]], "sites_fractional": [["Ga", 0.0188, 0.0384, 0.4274], ["Ga", 0.2602, 0.2011, 0.4373], ["Ga", 0.9899, 0.4754, 0.4294], ["Ga", 0.2771, 0.7982, 0.4243], ["Ga", 0.4988, 0.9708, 0.4248], ["Ga", 0.7673, 0.2861, 0.4275], ["Ga", 0.5031, 0.5452, 0.4288], ["Ga", 0.7369, 0.7378, 0.431], ["As", 0.1366, 0.3595, 0.3911], ["As", 0.3846, 0.1159, 0.3856], ["As", 0.1251, 0.8928, 0.3841], ["As", 0.3633, 0.6345, 0.3836], ["As", 0.6162, 0.3893, 0.3877], ["As", 0.8728, 0.1386, 0.3861], ["As", 0.6358, 0.8674, 0.3819], ["As", 0.886, 0.63, 0.3898], ["Ga", 0.0068, 0.2553, 0.3427], ["Ga", 0.2539, 0.0055, 0.3407], ["Ga", 0.0036, 0.7532, 0.3436], ["Ga", 0.2448, 0.4933, 0.3435], ["Ga", 0.503, 0.2535, 0.3437], ["Ga", 0.753, 0.0025, 0.3417], ["Ga", 0.5008, 0.7505, 0.3406], ["Ga", 0.7525, 0.5068, 0.3445], ["As", 0.125, 0.125, 0.2993], ["As", 0.375, 0.375, 0.2993], ["As", 0.125, 0.625, 0.2993], ["As", 0.375, 0.875, 0.2993], ["As", 0.625, 0.125, 0.2993], ["As", 0.875, 0.375, 0.2993], ["As", 0.625, 0.625, 0.2993], ["As", 0.875, 0.875, 0.2993], ["Ga", 0.0, 0.0, 0.2566], ["Ga", 0.25, 0.25, 0.2566], ["Ga", 0.0, 0.5, 0.2566], ["Ga", 0.25, 0.75, 0.2566], ["Ga", 0.5, 0.0, 0.2566], ["Ga", 0.75, 0.25, 0.2566], ["Ga", 0.5, 0.5, 0.2566], ["Ga", 0.75, 0.75, 0.2566], ["As", 0.125, 0.375, 0.2138], ["As", 0.375, 0.125, 0.2138], ["As", 0.125, 0.875, 0.2138], ["As", 0.375, 0.625, 0.2138], ["As", 0.625, 0.375, 0.2138], ["As", 0.875, 0.125, 0.2138], ["As", 0.625, 0.875, 0.2138], ["As", 0.875, 0.625, 0.2138], ["Ga", 0.0, 0.25, 0.1711], ["Ga", 0.25, 0.0, 0.1711], ["Ga", 0.0, 0.75, 0.1711], ["Ga", 0.25, 0.5, 0.1711], ["Ga", 0.5, 0.25, 0.1711], ["Ga", 0.75, 0.0, 0.1711], ["Ga", 0.5, 0.75, 0.1711], ["Ga", 0.75, 0.5, 0.1711], ["As", 0.125, 0.125, 0.1283], ["As", 0.375, 0.375, 0.1283], ["As", 0.125, 0.625, 0.1283], ["As", 0.375, 0.875, 0.1283], ["As", 0.625, 0.125, 0.1283], ["As", 0.875, 0.375, 0.1283], ["As", 0.625, 0.625, 0.1283], ["As", 0.875, 0.875, 0.1283], ["Ga", 0.0036, 0.9957, 0.0848], ["Ga", 0.2594, 0.2437, 0.0843], ["Ga", 0.0001, 0.5036, 0.083], ["Ga", 0.2505, 0.7513, 0.0858], ["Ga", 0.5035, 0.9996, 0.0842], ["Ga", 0.7501, 0.2483, 0.0846], ["Ga", 0.5023, 0.4961, 0.0859], ["Ga", 0.7551, 0.7505, 0.0827], ["As", 0.1483, 0.3835, 0.0433], ["As", 0.378, 0.1119, 0.0372], ["As", 0.1323, 0.8777, 0.0396], ["As", 0.3854, 0.6315, 0.0459], ["As", 0.6159, 0.3649, 0.0411], ["As", 0.8846, 0.1235, 0.041], ["As", 0.6435, 0.8941, 0.0395], ["As", 0.8743, 0.6275, 0.0363], ["Ga", 0.0138, 0.2626, 0.0064], ["Ga", 0.2859, 0.9595, 0.9908], ["Ga", 0.0281, 0.7412, 0.9952], ["Ga", 0.2471, 0.5362, 0.0001], ["Ga", 0.5101, 0.224, 0.9928], ["Ga", 0.7446, 0.0405, 0.9905], ["Ga", 0.513, 0.7632, 0.0056], ["Ga", 0.7693, 0.4576, 0.0021], ["O", 0.0618, 0.2266, 0.9534], ["O", 0.0108, 0.7745, 0.7414], ["O", 0.7012, 0.1443, 0.6333], ["O", 0.4531, 0.6651, 0.6826], ["Y", 0.3912, 0.0785, 0.898], ["O", 0.9261, 0.0927, 0.6018], ["Y", 0.9837, 0.4383, 0.5309], ["O", 0.4149, 0.153, 0.7943], ["O", 0.0444, 0.7385, 0.847], ["O", 0.1288, 0.6244, 0.9757], ["Y", 0.4497, 0.2679, 0.7368], ["O", 0.2324, 0.2186, 0.7519], ["O", 0.0625, 0.2415, 0.6882], ["O", 0.0608, 0.8379, 0.5595], ["Y", 0.8542, 0.4322, 0.8323], ["Y", 0.2444, 0.1984, 0.54], ["Y", 0.6212, 0.7839, 0.7654], ["O", 0.0742, 0.0161, 0.798], ["Y", 0.8582, 0.7075, 0.8391], ["O", 0.711, 0.0953, 0.5418], ["O", 0.8095, 0.9981, 0.9418], ["O", 0.2555, 0.7424, 0.8891], ["Y", 0.2228, 0.1285, 0.6851], ["O", 0.815, 0.0294, 0.7099], ["O", 0.3244, 0.5041, 0.9519], ["Y", 0.6827, 0.4451, 0.4983], ["O", 0.0111, 0.7317, 0.6417], ["Y", 0.6789, 0.5999, 0.9141], ["O", 0.6474, 0.1584, 0.9704], ["O", 0.0731, 0.5088, 0.4764], ["O", 0.2363, 0.0216, 0.9423], ["O", 0.8082, 0.8005, 0.7822], ["Y", 0.9094, 0.9502, 0.7605], ["O", 0.1437, 0.1015, 0.4567], ["O", 0.1434, 0.5128, 0.6279], ["O", 0.4595, 0.1229, 0.5702], ["O", 0.4308, 0.5498, 0.4796], ["Y", 0.7758, 0.6564, 0.5767], ["O", 0.779, 0.8446, 0.5909], ["O", 0.7337, 0.5705, 0.8058], ["O", 0.4179, 0.8436, 0.4478], ["Y", 0.6573, 0.272, 0.9096], ["Y", 0.1275, 0.6699, 0.783], ["O", 0.7573, 0.5723, 0.6329], ["O", 0.0177, 0.8106, 0.9442], ["Y", 0.6667, 0.9367, 0.8911], ["O", 0.3445, 0.2339, 0.4832], ["O", 0.6156, 0.1825, 0.7445], ["O", 0.0457, 0.9865, 0.6685], ["O", 0.9631, 0.5666, 0.7973], ["Y", 0.3755, 0.566, 0.7511], ["Y", 0.9154, 0.136, 0.667], ["Y", 0.1259, 0.8121, 0.6883], ["O", 0.9092, 0.3789, 0.9916], ["O", 0.4368, 0.1578, 0.6833], ["O", 0.2794, 0.3329, 0.6636], ["O", 0.8049, 0.3988, 0.5434], ["Y", 0.5291, 0.1793, 0.5107], ["Y", 0.0148, 0.0117, 0.9437], ["O", 0.6587, 0.4242, 0.8698], ["O", 0.9728, 0.3032, 0.7979], ["O", 0.6965, 0.2353, 0.4737], ["O", 0.1955, 0.7671, 0.4718], ["Y", 0.2671, 0.0158, 0.7793], ["Y", 0.0707, 0.3625, 0.7442], ["Y", 0.1399, 0.6841, 0.5909], ["Y", 0.6359, 0.9785, 0.5896], ["Y", 0.9573, 0.9056, 0.6092], ["O", 0.5474, 0.9136, 0.7259], ["O", 0.5053, 0.9511, 0.638], ["O", 0.7335, 0.4385, 0.9474], ["Y", 0.1284, 0.3158, 0.6194], ["O", 0.5799, 0.9041, 0.8204], ["O", 0.6213, 0.6086, 0.5381], ["O", 0.3166, 0.3453, 0.575], ["O", 0.4449, 0.2492, 0.9419], ["O", 0.5048, 0.6375, 0.8791], ["Y", 0.243, 0.5905, 0.4865], ["O", 0.5069, 0.8698, 0.5528], ["O", 0.2519, 0.8138, 0.8001], ["O", 0.4408, 0.4101, 0.7936], ["O", 0.3151, 0.9869, 0.8468], ["O", 0.9626, 0.5893, 0.5707], ["O", 0.8068, 0.056, 0.8084], ["Y", 0.1466, 0.8965, 0.8563], ["Y", 0.3168, 0.5198, 0.6609], ["Y", 0.246, 0.3303, 0.9308], ["O", 0.8534, 0.2731, 0.8802], ["O", 0.6869, 0.6473, 0.7217], ["O", 0.5929, 0.1234, 0.8729], ["Y", 0.7583, 0.0219, 0.4844], ["O", 0.2323, 0.6547, 0.7167], ["Y", 0.9501, 0.1429, 0.8363], ["O", 0.5504, 0.3581, 0.5315], ["O", 0.2753, 0.6076, 0.5483], ["O", 0.0798, 0.2909, 0.5526], ["O", 0.4865, 0.9003, 0.9016], ["Y", 0.5573, 0.525, 0.8276], ["O", 0.2459, 0.0066, 0.5365], ["O", 0.89, 0.5506, 0.8859], ["O", 0.2511, 0.1358, 0.6165], ["O", 0.2642, 0.8111, 0.6304], ["O", 0.7422, 0.7638, 0.886], ["O", 0.2885, 0.2486, 0.8749], ["O", 0.265, 0.9518, 0.7145], ["Y", 0.6008, 0.5525, 0.6735], ["Y", 0.6214, 0.0656, 0.692], ["Y", 0.3929, 0.6851, 0.9316], ["O", 0.5698, 0.0269, 0.4697], ["Y", 0.0893, 0.644, 0.9067], ["O", 0.1102, 0.4487, 0.9072], ["Y", 0.4182, 0.8081, 0.8434], ["O", 0.638, 0.6169, 0.4499], ["O", 0.9285, 0.339, 0.6247], ["O", 0.9583, 0.4941, 0.7102], ["Y", 0.2927, 0.3057, 0.8127], ["Y", 0.6054, 0.091, 0.804], ["O", 0.5717, 0.676, 0.9627], ["O", 0.4745, 0.4719, 0.6229], ["Y", 0.4398, 0.4911, 0.5584], ["O", 0.4775, 0.6771, 0.7919], ["Y", 0.9383, 0.3837, 0.9262], ["Y", 0.8627, 0.6294, 0.7451], ["Y", 0.352, 0.9555, 0.5882], ["Y", 0.1137, 0.9174, 0.5042], ["Y", 0.4215, 0.2508, 0.6229], ["Y", 0.5463, 0.7612, 0.5017], ["O", 0.463, 0.4465, 0.7094], ["O", 0.8601, 0.4023, 0.4538], ["O", 0.7215, 0.8245, 0.4787], ["O", 0.2086, 0.4765, 0.7775], ["O", 0.0221, 0.0236, 0.8824], ["Y", 0.4128, 0.8484, 0.6827], ["O", 0.9463, 0.9773, 0.4729], ["Y", 0.8073, 0.2329, 0.5842], ["Y", 0.9451, 0.5269, 0.6454], ["O", 0.3795, 0.8296, 0.9796]]}, "structure_after_r2scan": {"lattice_angstrom": [[11.336, 0.0, 0.0], [0.0, 11.336, 0.0], [0.0, 0.0, 33.137]], "sites_fractional": [["Ga", 0.0118, 0.037, 0.43], ["Ga", 0.2498, 0.202, 0.4373], ["Ga", 0.9788, 0.4686, 0.4314], ["Ga", 0.2687, 0.7877, 0.4261], ["Ga", 0.4881, 0.9612, 0.4249], ["Ga", 0.7587, 0.28, 0.4296], ["Ga", 0.4952, 0.5321, 0.428], ["Ga", 0.7259, 0.73, 0.4317], ["As", 0.1312, 0.3604, 0.3918], ["As", 0.3783, 0.1129, 0.3866], ["As", 0.1207, 0.8907, 0.3863], ["As", 0.3597, 0.631, 0.3836], ["As", 0.614, 0.3845, 0.3874], ["As", 0.868, 0.1358, 0.3872], ["As", 0.6307, 0.8636, 0.3823], ["As", 0.8797, 0.6255, 0.3912], ["Ga", 0.0037, 0.2526, 0.3432], ["Ga", 0.2498, 0.0019, 0.3414], ["Ga", 0.001, 0.7508, 0.3446], ["Ga", 0.2419, 0.4917, 0.3435], ["Ga", 0.4994, 0.2489, 0.3439], ["Ga", 0.7503, 0.0, 0.3424], ["Ga", 0.4975, 0.7474, 0.3408], ["Ga", 0.7501, 0.5039, 0.3446], ["As", 0.125, 0.125, 0.2993], ["As", 0.375, 0.375, 0.2993], ["As", 0.125, 0.625, 0.2993], ["As", 0.375, 0.875, 0.2993], ["As", 0.625, 0.125, 0.2993], ["As", 0.875, 0.375, 0.2993], ["As", 0.625, 0.625, 0.2993], ["As", 0.875, 0.875, 0.2993], ["Ga", 0.0, 0.0, 0.2566], ["Ga", 0.25, 0.25, 0.2566], ["Ga", 0.0, 0.5, 0.2566], ["Ga", 0.25, 0.75, 0.2566], ["Ga", 0.5, 0.0, 0.2566], ["Ga", 0.75, 0.25, 0.2566], ["Ga", 0.5, 0.5, 0.2566], ["Ga", 0.75, 0.75, 0.2566], ["As", 0.125, 0.375, 0.2138], ["As", 0.375, 0.125, 0.2138], ["As", 0.125, 0.875, 0.2138], ["As", 0.375, 0.625, 0.2138], ["As", 0.625, 0.375, 0.2138], ["As", 0.875, 0.125, 0.2138], ["As", 0.625, 0.875, 0.2138], ["As", 0.875, 0.625, 0.2138], ["Ga", 0.0, 0.25, 0.1711], ["Ga", 0.25, 0.0, 0.1711], ["Ga", 0.0, 0.75, 0.1711], ["Ga", 0.25, 0.5, 0.1711], ["Ga", 0.5, 0.25, 0.1711], ["Ga", 0.75, 0.0, 0.1711], ["Ga", 0.5, 0.75, 0.1711], ["Ga", 0.75, 0.5, 0.1711], ["As", 0.125, 0.125, 0.1283], ["As", 0.375, 0.375, 0.1283], ["As", 0.125, 0.625, 0.1283], ["As", 0.375, 0.875, 0.1283], ["As", 0.625, 0.125, 0.1283], ["As", 0.875, 0.375, 0.1283], ["As", 0.625, 0.625, 0.1283], ["As", 0.875, 0.875, 0.1283], ["Ga", 0.001, 0.9973, 0.0846], ["Ga", 0.2578, 0.2441, 0.0844], ["Ga", 0.9983, 0.5035, 0.0827], ["Ga", 0.2498, 0.751, 0.0858], ["Ga", 0.5028, 0.999, 0.084], ["Ga", 0.7477, 0.2485, 0.0842], ["Ga", 0.5016, 0.496, 0.0858], ["Ga", 0.7542, 0.7505, 0.0824], ["As", 0.1431, 0.3805, 0.0432], ["As", 0.3711, 0.109, 0.0385], ["As", 0.1275, 0.8756, 0.0406], ["As", 0.3803, 0.6276, 0.046], ["As", 0.609, 0.361, 0.041], ["As", 0.8771, 0.1209, 0.0406], ["As", 0.6387, 0.8901, 0.0392], ["As", 0.8703, 0.6244, 0.0361], ["Ga", 0.0046, 0.2616, 0.0063], ["Ga", 0.2766, 0.9578, 0.9921], ["Ga", 0.0239, 0.7392, 0.9959], ["Ga", 0.241, 0.5313, 0.0001], ["Ga", 0.4992, 0.2189, 0.9928], ["Ga", 0.7349, 0.0353, 0.9896], ["Ga", 0.5048, 0.7597, 0.0056], ["Ga", 0.7617, 0.4534, 0.0019], ["O", 0.0476, 0.2204, 0.9534], ["O", 0.9891, 0.7621, 0.741], ["O", 0.6077, 0.1929, 0.6333], ["O", 0.4395, 0.6743, 0.6989], ["Y", 0.3705, 0.0697, 0.897], ["O", 0.8098, 0.0429, 0.6128], ["Y", 0.9611, 0.4088, 0.5289], ["O", 0.3916, 0.1425, 0.7937], ["O", 0.0213, 0.7247, 0.847], ["O", 0.1291, 0.6278, 0.976], ["Y", 0.4202, 0.2598, 0.7356], ["O", 0.2066, 0.2063, 0.7532], ["O", 0.0463, 0.229, 0.6869], ["O", 0.0276, 0.8125, 0.5612], ["Y", 0.8302, 0.4186, 0.8316], ["Y", 0.23, 0.1728, 0.5389], ["Y", 0.5949, 0.7703, 0.762], ["O", 0.0481, 0.0002, 0.7976], ["Y", 0.8343, 0.6935, 0.8377], ["O", 0.6816, 0.0821, 0.5424], ["O", 0.7972, 0.9933, 0.9409], ["O", 0.2354, 0.7343, 0.889], ["Y", 0.2012, 0.1119, 0.6853], ["O", 0.7918, 0.0318, 0.7108], ["O", 0.3155, 0.4956, 0.9521], ["Y", 0.6518, 0.4304, 0.4995], ["O", 0.9854, 0.708, 0.6422], ["Y", 0.6587, 0.5874, 0.9137], ["O", 0.636, 0.1532, 0.9712], ["O", 0.0592, 0.496, 0.4792], ["O", 0.2241, 0.0199, 0.9441], ["O", 0.7824, 0.7876, 0.7808], ["Y", 0.884, 0.938, 0.7605], ["O", 0.1299, 0.1116, 0.4581], ["O", 0.1199, 0.49, 0.6297], ["O", 0.4163, 0.102, 0.5652], ["O", 0.423, 0.5149, 0.4787], ["Y", 0.7545, 0.6085, 0.5762], ["O", 0.7502, 0.7979, 0.5905], ["O", 0.7095, 0.5565, 0.8059], ["O", 0.4097, 0.8341, 0.4495], ["Y", 0.6393, 0.259, 0.9091], ["Y", 0.1038, 0.6539, 0.7831], ["O", 0.7344, 0.5333, 0.6341], ["O", 0.0066, 0.8072, 0.945], ["Y", 0.644, 0.924, 0.8883], ["O", 0.3336, 0.2262, 0.4844], ["O", 0.5892, 0.1804, 0.744], ["O", 0.0182, 0.967, 0.6643], ["O", 0.9388, 0.5544, 0.7968], ["Y", 0.3551, 0.5615, 0.7514], ["Y", 0.8991, 0.1196, 0.666], ["Y", 0.1057, 0.7918, 0.6873], ["O", 0.9051, 0.3823, 0.9915], ["O", 0.4038, 0.1279, 0.687], ["O", 0.2693, 0.3147, 0.6644], ["O", 0.7774, 0.4021, 0.546], ["Y", 0.5105, 0.1645, 0.5112], ["Y", 0.0024, 0.0087, 0.9435], ["O", 0.6352, 0.4131, 0.8708], ["O", 0.9519, 0.2895, 0.7986], ["O", 0.6813, 0.2303, 0.475], ["O", 0.1855, 0.7459, 0.4723], ["Y", 0.2435, 0.005, 0.7794], ["Y", 0.05, 0.3465, 0.7448], ["Y", 0.1125, 0.6567, 0.5906], ["Y", 0.6279, 0.9465, 0.5889], ["Y", 0.9185, 0.8724, 0.6116], ["O", 0.5295, 0.9175, 0.7273], ["O", 0.4903, 0.943, 0.6359], ["O", 0.7204, 0.4286, 0.948], ["Y", 0.122, 0.2963, 0.6179], ["O", 0.5569, 0.8912, 0.82], ["O", 0.5953, 0.5895, 0.5377], ["O", 0.3007, 0.3243, 0.5789], ["O", 0.431, 0.24, 0.9422], ["O", 0.4821, 0.6268, 0.8796], ["Y", 0.2338, 0.567, 0.4851], ["O", 0.4897, 0.8526, 0.5524], ["O", 0.2299, 0.799, 0.7997], ["O", 0.4174, 0.4008, 0.7924], ["O", 0.2911, 0.9762, 0.8463], ["O", 0.9478, 0.5552, 0.5721], ["O", 0.7826, 0.0403, 0.8088], ["Y", 0.1231, 0.8838, 0.8548], ["Y", 0.2892, 0.5045, 0.663], ["Y", 0.2319, 0.3245, 0.9315], ["O", 0.8331, 0.2623, 0.8796], ["O", 0.6745, 0.6429, 0.719], ["O", 0.5707, 0.1112, 0.8718], ["Y", 0.7438, 0.016, 0.4848], ["O", 0.2014, 0.6292, 0.7156], ["Y", 0.9263, 0.1295, 0.8362], ["O", 0.5446, 0.3333, 0.5418], ["O", 0.2532, 0.5854, 0.5474], ["O", 0.0678, 0.2709, 0.5526], ["O", 0.4646, 0.8885, 0.901], ["Y", 0.5336, 0.5127, 0.8282], ["O", 0.213, 0.9802, 0.5374], ["O", 0.8678, 0.5371, 0.8849], ["O", 0.2265, 0.1122, 0.618], ["O", 0.2464, 0.791, 0.6324], ["O", 0.7203, 0.7513, 0.885], ["O", 0.2711, 0.2418, 0.8753], ["O", 0.2362, 0.9345, 0.7152], ["Y", 0.5732, 0.5501, 0.6744], ["Y", 0.5994, 0.0676, 0.6917], ["Y", 0.3755, 0.6842, 0.9324], ["O", 0.5583, 0.0198, 0.4694], ["Y", 0.0718, 0.6383, 0.9073], ["O", 0.0935, 0.4445, 0.9095], ["Y", 0.3955, 0.7956, 0.8429], ["O", 0.6248, 0.6109, 0.4509], ["O", 0.899, 0.2976, 0.6234], ["O", 0.933, 0.4723, 0.7106], ["Y", 0.2703, 0.2965, 0.813], ["Y", 0.579, 0.0763, 0.8018], ["O", 0.5572, 0.6717, 0.9621], ["O", 0.4433, 0.5123, 0.6237], ["Y", 0.4171, 0.4736, 0.5612], ["O", 0.4579, 0.6658, 0.7935], ["Y", 0.9209, 0.3751, 0.9253], ["Y", 0.8444, 0.6174, 0.7433], ["Y", 0.3331, 0.9288, 0.5859], ["Y", 0.0863, 0.8848, 0.5058], ["Y", 0.4078, 0.2108, 0.6229], ["Y", 0.5369, 0.7479, 0.5012], ["O", 0.4408, 0.4402, 0.7086], ["O", 0.8533, 0.391, 0.4574], ["O", 0.7104, 0.8177, 0.4797], ["O", 0.1845, 0.463, 0.779], ["O", 0.0096, 0.0179, 0.8821], ["Y", 0.3932, 0.8507, 0.6839], ["O", 0.9348, 0.9725, 0.4744], ["Y", 0.7388, 0.234, 0.588], ["Y", 0.9209, 0.4891, 0.6459], ["O", 0.3717, 0.8299, 0.9809]]}, "definitions": "The barrier for holes is the channel's valence edge less the insulator's, and that for electrons is the insulator's conduction edge less the channel's. By our own rule, the glass's valence edge passes over one filled level for every 20 anions, which in oxides usually puts it 0.2 to 0.7 eV under the highest, and with nitrogen can put it further. Its conduction edge passes over up to as many empty levels that are spread over fewer than ten atoms.", "run_times": ["r²SCAN and HSE06 on the channel's crystal in our DFT code (8 atoms): 46 s on 16 vCPUs (Intel Xeon).", "melt, quench and vibrations of the glass with PET-MAD, 6 runs (100 atoms): 794 to 1,457 s each on 4 vCPUs (AMD EPYC, Intel Xeon).", "r²SCAN relaxation of the glass in our DFT code, 6 runs (100 atoms): 71 to 793 s each on 16 vCPUs (AMD EPYC, Intel Xeon).", "levels of the glass in our DFT code, once with HSE06 and twice with dielectric-dependent PBE0, 6 runs (100 atoms): 268 to 374 s each on 16 vCPUs (AMD EPYC, Intel Xeon).", "melt and quench of the insulator on the channel with PET-MAD, 10 runs (225 atoms): 524 to 1,222 s each on 16 vCPUs (AMD EPYC, Intel Xeon).", "r²SCAN relaxation of the stack in our DFT code, 10 runs (225 atoms): 212 to 757 s each on 16 vCPUs (AMD EPYC, Intel Xeon)."]}